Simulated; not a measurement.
{"formula": "V3Al7", "space_group": "C2/m", "property": "orbital make-up of the electronic states", "method": {"name": "r²SCAN, with Löwdin's projections of the states", "program": "our DFT code", "known_error": "In our tests on 61 crystals, our DFT code and VASP agreed within 0.05 eV on a centre and 1 point on a share nine times in ten, but another choice of orbitals often changes a share by 10 to 60% of itself, and typically moves a centre by 0.1 eV, or by 0.3 for an early metal's d and 0.7 for a metal's p."}, "notes": ["Our DFT code projects the states on free atoms' orbitals, made orthogonal by Löwdin's method, and our own script averages over energy, so counts and shares are approximate.", "A shell's centre is the mean energy of the middle 80% of its filled states, over all its element's atoms, and its marks are the means around their 10% and 90% points. Its count includes its share of the bonds, so a formally empty shell has one too.", "Energies are from the Fermi level, and states are counted down to −17 eV. A shell may have gaps between its marks, so its centre is a mean and needn't be a level. Weight in a distant band can pull a mark far out, and the centre too.", "Densities of states are of both spins, and are converged to about 5%, except beside narrow peaks and in dips. Those at the Fermi level are averaged over about 0.1 eV, so beside a steep edge they take in its tail.", "The rest of the states lies in shells that aren't named, such as most elements' outer s, or in no orbital, as between the atoms. Most metals' empty p shells aren't projected on, so their neighbours' counts and shares take in part of that weight.", "The remaining notes are on the crystal's structure and ground state.", "r²SCAN can give a metal moments that are too large, or that the real one lacks, and can choose the wrong order."], "values": {"filled_shells": {"V 3d": {"electrons_per_atom": 4.1, "centre_eV": -1.74, "lower_mark_eV": -4.1, "upper_mark_eV": -0.3}, "Al 3p": {"electrons_per_atom": 2.2, "centre_eV": -4.15, "lower_mark_eV": -8.4, "upper_mark_eV": -1.3}}, "states_at_the_fermi_level_per_eV_per_atom": 0.45, "mean_states_per_eV_per_atom_in_ranges_from_the_fermi_level": {"−1.5 to 0 eV": 0.54, "−0.3 to 0 eV": 0.52, "0 to 0.3 eV": 0.45, "0 to 1.5 eV": 0.73}, "shares_at_the_fermi_level_percent": {"V 3d": 71, "Al 3p": 20, "the rest": 10}, "states_at_the_fermi_level_per_eV_per_atom_of_its_element": {"V 3d": 1.06, "Al 3p": 0.13}}, "structure": {"cell": {"a": 14.051, "b": 3.751, "c": 5.589, "beta": 98.19}, "sites": [["V", "2a", 0, 0, 0], ["V", "4i", 0.195, 0, 0.6055], ["Al", "2c", 0, 0, 0.5], ["Al", "4i", 0.2033, 0, 0.1063], ["Al", "4i", 0.3953, 0, 0.6984], ["Al", "4i", 0.4026, 0, 0.1993]], "relaxed_in": "r²SCAN", "starting_structure": "a calculated one from the Alexandria database"}, "ground_state": {"method": "r²SCAN", "program": "our DFT code", "energy_above_hull_meV_per_atom": 75, "magnetic_order": "antiferromagnetic"}, "notes_on_the_results": {"notes": ["Within 1.5 eV of the Fermi level the density of states, per eV and atom and averaged over about 0.1 eV, is highest (1.19) at the upper end of that range. Within 1.5 eV of the Fermi level it is lowest (0.42) at −0.95 eV."]}, "run_times": {"this_property": ["Our DFT code, r²SCAN single point with density of states (20 atoms, 210 k-points, 1,080-point k-mesh for the density of states, spin-polarised): 2.5 min on 16 vCPUs (AMD EPYC)."]}}